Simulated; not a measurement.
{"formula": "Ca2SiB2O7", "space_group": "P-42_1m", "property": "band gap", "method": {"name": "HSE06, without phonons or spin–orbit coupling, but for the values that name the coupling", "program": "dft"}, "structure": {"cell": {"a": 7.103, "c": 4.806}, "sites": [["Ca", "4e", 0.1604, 0.6604, 0.4895], ["Si", "2a", 0, 0, 0], ["B", "4e", 0.3671, 0.8671, 0.038], ["O", "2c", 0, 0.5, 0.8414], ["O", "4e", 0.3559, 0.8559, 0.7513], ["O", "8f", 0.0788, 0.1764, 0.8132]], "relaxed_in": "r²SCAN", "starting_structure": "a measured one from the Crystallography Open Database"}, "values": {"band_gap_eV": 7.72, "gap_type": "indirect", "valence_top_at": "Z", "conduction_bottom_at": "Γ", "least_direct_gap_eV": 7.86, "least_direct_gap_at": "Γ", "band_gap_with_spin_orbit_eV": 7.72}, "ground_state": {"method": "r²SCAN", "program": "dft", "energy_above_hull_meV_per_atom": 0, "band_gap_eV": 6.6, "magnetic_order": "none"}, "notes_on_the_results": {"notes": ["Spin–orbit coupling doesn't change the gap in r²SCAN on this structure, and so is taken not to change HSE06's."], "on_the_method": {"known_error": "In our tests on 19 crystals other than halides to which it gave over 6 eV, HSE06 missed the measured gap, mostly an edge of absorption, by 0.65 eV on average, and was usually too narrow."}}, "run_times": {"this_property": ["HSE06 single point with band energies (24 atoms, 36 k-points, bands at 1 k-point): 32 s on 16 vCPUs (AMD EPYC).", "r²SCAN+SOC single point with band energies (24 atoms, 48 k-points, with a search for the band edges): 3.2 min on 16 vCPUs (AMD EPYC).", "Together these used 59 vCPU-minutes.", "Of these, the runs added for a study of the band edges with spin–orbit coupling used 51 vCPU-minutes."]}}